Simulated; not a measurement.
{"property": "XPS core-level shifts at a defect", "host": "4H-SiC", "formula": "SiC", "space_group": "P6_3mc", "defect": "an interstitial C next to an interstitial H", "symbol": "C_i–H_i(+1)", "charge": 1, "series": ["Core-level shifts of the host's atoms around an interstitial guest next to an interstitial C in 4H-SiC"], "method": "Every value is calculated by DFT, and not measured, in the plane-wave PAW program VASP 6.6.1. The cell has 160 sites, on a lattice from r²SCAN in our DFT code, with one mean-value k-point, a cutoff of 410 eV and the PAW files C, H and Si_GW. The start is the lowest state of this charge in an earlier search of many sites, shapes and spins, in r²SCAN and HSE06. Its relaxation is in the meta-GGA r²SCAN, as a closed shell. That state's bonds, charges and core levels are used to choose at most three atoms, within 5.5 Å of the defect. On that structure, r²SCAN, the screened hybrid HSE06 and the GGA PBEsol give each one's binding energy as the difference of two total energies (ΔSCF), without and with a whole core hole. Its electron leaves the cell, the valence electrons relax, and the atoms and the other core electrons are held. The hole has no spin, and there is no spin–orbit coupling. Such an energy holds a constant of the PAW file, so only its shift is given, from a reference in the same supercell. Our own code aligns each cell with the perfect one by its far atoms' core levels, and takes out the potential of a charged defect's images, as Kumagai and Oba's point charges (Phys. Rev. B 89, 195205) in the crystal's calculated static permittivity. Bader charges are from critic2, with the smooth valence density summed in the whole density's basins, so they can differ from all-electron ones. The warm-ups start from neutral atoms' density, which in a charged cell draws a harmless warning from VASP's mixer (BRMIX).", "definitions": "A positive shift is to a higher binding energy. It's that between two peaks of one sample, with one Fermi level, in the limit of few defects. A defect that moves the Fermi level also moves all the peaks together, which isn't counted. A charged defect's own potential is counted, with no screening by free carriers or by a nearby defect of the other sign. The initial-state part is from the Kohn–Sham core level in the ground state, and the screening part is the rest, which is negative where the electrons screen the hole better than at the reference. The final state is the one that an SCF with a closed shell reached, and there are no satellites, widths or intensities. Few atoms lie beside a dilute defect, so a shift doesn't show that its peak could be seen. A small v is a vacancy.", "lab_check": "This method missed its lab check, whose mark was a mean miss of 25%. On 36 shifts of a host's atom with one or two known bonds changed, r²SCAN's mean miss was 0.63 eV, or 56% of the measured shifts' mean size (59% in HSE06 and 52% in PBEsol). Of the 34 that were measured at 0.3 eV or more, it gave 33 the right sign and 1 almost no shift, but it gave the smaller shift of Si–H in silicon the wrong sign. All are lines of O, C, Si, Ge or As, so no metal's line was checked, and none was measured at a lone defect in a bulk crystal. They are of the same bond at a surface, at an interface or in a film, where its strain, screening and charge differ. Our shift was too large in 13 of the 14 where our defect was charged (mostly O–H), and too small in 15 of the 22 where it was neutral. On 6 shifts between two forms of a guest, mostly in heavily doped or implanted samples, r²SCAN's mean miss was 2.55 eV (89%), with every sign right. Most of that miss is from two shifts in SiO₂ between forms of opposite charge, which it made about 2.5 times too large.", "known_error": "In our tests in r²SCAN, a cell about twice as large moved 35 shifts at 16 charged defects by a mean 0.02 eV (1.5% of their mean size) and at most 0.08, and 12 shifts at 6 neutral ones by a mean 0.04 eV (6%) and at most 0.15, at a deep defect in silicon. A cutoff of 600 eV with harder PAW files for the light elements moved 20 shifts by a mean 0.01 eV (0.7%). Like atoms' core levels in the perfect cells differ by up to 0.04 eV, and mostly by under 0.01, so a shift of under 0.1 eV means little. Searching 61 defects again, with three times the random moves, found a lower state at 7 of their 183 stable charges (4%).", "notes": ["H has no core level.", "In our tests on a few gas molecules, the frozen core of this PAW file for Si made Si 2p shifts about 10% larger than all-electron ΔSCF's in PySCF with bonds to F or Cl, and about 20% with bonds to O."], "lines": [{"line": "C 1s", "atom": "C1", "which": "a C that is bonded to H, and is part of the defect itself, on no site of C's own or sharing one", "neighbours_in_r²SCAN": "1 H at 1.09 Å, 1 C at 1.34 Å and 2 Si at 1.86 Å", "Bader_charge_in_r²SCAN_e": -1.04, "against": "the mean line of C's sites in the perfect crystal", "shift_eV": {"r²SCAN": 1.34, "HSE06": 1.35, "PBEsol": 1.18}, "agreement_between_methods": "The three methods agree on the sign. They span 0.17 eV, or 13% of their mean size.", "parts_in_r²SCAN_eV": {"initial_state": 1.12, "screening": 0.22}, "alignment_and_images_included_in_r²SCAN_eV": 0.4, "reference_sites_in_r²SCAN": [{"share": 0.5, "neighbours": "4 Si at 1.88 to 1.90 Å", "Bader_charge_e": -2.73, "shift_from_the_mean_eV": -0.03}, {"share": 0.5, "neighbours": "4 Si at 1.89 Å", "Bader_charge_e": -2.73, "shift_from_the_mean_eV": 0.03}]}, {"line": "C 1s", "atom": "C3", "which": "of the C at and around the defect, the one with the largest initial-state shift, which is bonded to the defect's own C", "neighbours_in_r²SCAN": "1 C at 1.34 Å and 2 Si at 1.81 to 1.84 Å", "Bader_charge_in_r²SCAN_e": -1.31, "against": "the line of C on the same kind of site in the perfect crystal", "no_value": {"r²SCAN": "With the core hole, the far atoms feel about half of the usual charge or less, by a rough test of ours. So unless a filled defect level is only polarised, the valence band may have given the defect much of an electron, leaving a hole spread over the cell, whose energy this cell can't give."}}, {"line": "Si 2p", "atom": "Si5", "which": "of the Si at and around the defect, the one with the largest initial-state shift, which is on or near a site of its own, 1.9 Å from the nearest part of the defect", "neighbours_in_r²SCAN": "4 C at 1.83 to 1.87 Å", "Bader_charge_in_r²SCAN_e": 2.74, "against": "the line of Si on the same kind of site in the perfect crystal", "shift_eV": {"r²SCAN": 0.6, "HSE06": 0.64, "PBEsol": 0.58}, "shift_from_the_mean_line_of_all_its_sites_eV": {"r²SCAN": 0.58, "HSE06": 0.62, "PBEsol": 0.56}, "agreement_between_methods": "The three methods agree on the sign. They span 0.06 eV, or 10% of their mean size.", "parts_in_r²SCAN_eV": {"initial_state": 0.68, "screening": -0.08}, "alignment_and_images_included_in_r²SCAN_eV": 0.39, "reference_sites_in_r²SCAN": [{"is_this_atom's": true, "share": 0.5, "neighbours": "4 C at 1.88 to 1.89 Å", "Bader_charge_e": 2.74, "shift_from_the_mean_eV": -0.02}, {"share": 0.5, "neighbours": "4 C at 1.89 to 1.90 Å", "Bader_charge_e": 2.73, "shift_from_the_mean_eV": 0.02}]}], "structure_in_r²SCAN": {"shape": "One H lies between the sites, with 1 C at 1.09 Å. One C lies 0.79 Å from a 4-fold site of C, with 1 H at 1.09 Å, 1 C at 1.34 Å and 2 Si at 1.86 Å. Those two atoms are 1.09 Å apart. Of the host's other atoms, these have drawn apart: C–Si from 1.88 to 2.58 Å and C–Si from 1.88 to 2.57 Å. The site of C that holds C and C is of kind 1 of 2, which has 4 Si at 1.88 to 1.90 Å in the perfect crystal.", "largest_force_eV_per_Å": 0.03, "triplet_above_the_closed_shell_at_this_structure_and_k_point_eV": 1.45, "nearest_and_most_shifted_atoms": {"columns": "atom, x, y and z (Å from the defect's middle), Bader charge (e), and initial-state shift (eV; C 1s and Si 2p) from its own site in the perfect crystal, or for one of the defect's own atoms from its reference", "rows": ["C1 -0.304 -0.176 0.418 -1.04 +1.12", "H2 0.304 0.176 -0.418 -0.07 –", "C3 -1.408 -0.808 -0.015 -1.31 +1.73", "Si4 0.811 -1.501 1.102 +2.74 +0.67", "Si5 -0.897 1.454 1.099 +2.74 +0.68", "Si6 -1.116 -0.642 -1.827 +2.75 +0.33", "C7 0.625 2.211 0.342 -2.68 +0.42", "C8 2.229 -0.563 0.347 -2.68 +0.42", "Si9 2.102 -0.576 -1.564 +2.71 +0.47", "Si10 0.550 2.110 -1.566 +2.71 +0.46", "C11 0.534 -1.463 -2.213 -2.70 +0.55", "C12 -1.003 1.197 -2.213 -2.70 +0.54", "Si13 2.140 1.238 0.976 +2.73 +0.42", "C14 2.084 1.206 -2.181 -2.72 +0.40", "Si15 -2.712 -1.561 0.982 +2.77 +0.27", "C16 -0.976 1.243 2.917 -2.74 +0.45", "C17 0.567 -3.200 0.351 -2.72 +0.63", "C18 -2.492 2.093 0.350 -2.72 +0.63", "C19 -2.522 -1.453 2.840 -2.73 +0.58"]}, "primitive_cell_Å": ["3.0779 0.0000 0.0000", "-1.5390 2.6655 0.0000", "0.0000 0.0000 10.0772"], "supercell_matrix": [[0, 4, 0], [2, -1, -1], [-5, -2, 0]], "nearest_image_Å": 12.3}, "run_times": ["r²SCAN relaxation in VASP, with core levels and a triplet's single point (162 atoms): 464 s on 16 vCPUs (AMD EPYC).", "r²SCAN relaxation of the perfect cell in VASP, with core levels and Bader charges (160 atoms): 369 s on 16 vCPUs (AMD EPYC).", "r²SCAN single point in VASP, and its Bader charges in critic2, 2 runs (160 to 162 atoms): 228 to 277 s each on 16 vCPUs (AMD EPYC).", "r²SCAN single points without a core hole and with each, in VASP, from a semilocal warm-up, 3 runs (160 to 162 atoms): 379 to 752 s each on 16 vCPUs (AMD EPYC, Intel Xeon).", "HSE06 single point without a core hole, in VASP, from a semilocal warm-up, 2 runs (160 to 162 atoms): 448 to 651 s each on 16 vCPUs (AMD EPYC, Intel Xeon).", "HSE06 single point with a core hole, in VASP, from a semilocal warm-up, 6 runs (160 to 162 atoms): 397 to 755 s each on 16 vCPUs (AMD EPYC, Intel Xeon).", "PBEsol single points without a core hole and with each, in VASP, from a semilocal warm-up, 3 runs (160 to 162 atoms): 191 to 249 s each on 16 vCPUs (AMD EPYC, Intel Xeon).", "PBEsol single point without a core hole, in VASP, from a semilocal warm-up (160 atoms): 72 s on 16 vCPUs (AMD EPYC)."]}